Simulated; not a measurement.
{"formula": "K3NdSm2O6", "space_group": "C2/m", "property": "effective masses", "method": {"name": "r²SCAN without spin–orbit coupling or phonons, as the bare bands' conductivity masses, averaged over each edge's carriers at 300 K", "program": "Our DFT code and BoltzTraP2 26.3.1", "known_error": "We have no test with 4f electrons in the core, and in our tests against HSE06 with spin–orbit coupling, r²SCAN's mean masses were 8% off for the electrons of 12 semiconductors and 13% off for the holes of nine, which were mostly too light."}, "notes": ["A carrier's mass is the harmonic mean over directions.", "The distance to the next band is the least at one k-point, among the states within 0.1 eV of the edge.", "Real 4f levels, which are left out, can lie within the gap, and then take the place of a band edge.", "Coordinates of k are in the reciprocal axes of the conventional cell.", "The remaining notes are on the crystal's structure and ground state.", "Nd and Sm are calculated as trivalent, with their 4f electrons held in the core, so those moments and levels are left out. Their PAW files are pslibrary's, regenerated with an added f projector that was set by agreement with VASP.", "Sm's empty 4f level may really lie below the conduction band, and narrow the gap.", "The gap in r²SCAN is usually too narrow, unless a real 4f level lies inside it."], "caution": "Some of these results are doubtful; see the notes after them.", "values": {"electron_mass_mₑ": 0.7, "electron_masses_by_direction_mₑ": {"at 12° from [101]": 0.69, "across that direction": 0.7}, "electron_density_of_states_mass_mₑ": 1.5, "effective_density_of_conduction_states_at_300_K_per_cm3": 4.7e+19, "conduction_bottom_at": "zone-boundary point k = (0, 1, 0)", "distance_to_the_next_conduction_band_eV": 0.68, "hole_mass_mₑ": 2.8, "hole_masses_by_direction_mₑ": {"along a": 2.1, "along b": 2.2, "normal to the ab plane": 7.8}, "hole_density_of_states_mass_mₑ": 5.3, "effective_density_of_valence_states_at_300_K_per_cm3": 3e+20, "valence_top_at": "Γ", "distance_to_the_next_valence_band_eV": 0.0}, "structure": {"cell": {"a": 6.201, "b": 10.741, "c": 6.565, "beta": 108.35}, "sites": [["K", "2a", 0, 0, 0], ["K", "4g", 0, 0.3326, 0], ["Nd", "2d", 0, 0.5, 0.5], ["Sm", "4h", 0, 0.1667, 0.5], ["O", "4i", 0.2263, 0, 0.6916], ["O", "8j", 0.2326, 0.3312, 0.6913]], "relaxed_in": "r²SCAN", "starting_structure": "a calculated one from the Alexandria database"}, "ground_state": {"method": "r²SCAN", "program": "our DFT code", "energy_above_hull_meV_per_atom": 1, "magnetic_order_without_4f_moments": "none"}, "notes_on_the_results": {"notes": ["Two bands meet at the valence top, to within 5 meV.", "A check of the slopes at some points suggests that the interpolation makes the holes about 11% too heavy."]}, "run_times": {"this_property": ["Our DFT code, r²SCAN single point with band energies, 5 runs (12 atoms, 45 k-points): from 11 s (bands at 287 k-points) to 30 s (bands at 320 k-points) on 16 vCPUs (Intel Xeon), summing to 81 s.", "BoltzTraP2, band interpolation and Boltzmann transport (12 atoms, 8 bands, 591 irreducible k-points): 7 s on 4 vCPUs (AMD EPYC).", "Together these used 22 vCPU-minutes."]}}